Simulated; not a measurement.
{"formula": "BaSe2", "space_group": "C2/c", "property": "point defect", "of": {"defect": "I on Se's site"}, "method": {"name": "r²SCAN+rVV10 supercell at one k-point, searched from several starting structures in PBEsol, corrected for its size, and set against HSE06's band edges", "program": "VASP 6.6.1, with our DFT code for the band edges and the permittivity, and pydefect 0.10.1 for the correction", "known_error": "Twenty donors' levels were 0.15 eV from measured ones on average, but the seven deeper than 0.1 eV were 0.4 off and the worst 1.4; formation energies were 0.5 eV off for Schottky and Frenkel pairs, nearly all in halides, and a like calculation of neutral oxygen vacancies was 0.8 eV off."}, "notes": ["Charges from +1 to −1 were calculated, in a supercell of 48 atoms whose images lie 9.9 Å apart. There, at one mean-value k-point, away from Γ, VASP relaxed eleven defect structures with PBEsol, and then, with r²SCAN+rVV10, the best at each charge that the defect held. A relaxation stops, often at its first step in the second functional, once it is predicted to gain under 4 meV more in the first or 8 meV in the second, and that gain is counted. One that runs out of steps may have up to 50 meV left. The size correction (after Kumagai and Oba) uses a static permittivity of 8.4 to 13.5 by axis.", "I₂ is taken as no richer than at 1000 K and 1 bar, and all else is at 0 K.", "Only the nearest neighbours are listed, so longer bonds may be left out."], "caution": "Some of these results are doubtful; see the notes after them.", "values": {"host_band_gap_eV": 1.64, "stable_charges": [1, -1], "transition_levels": [{"charges": "+1/-1", "above_valence_band_eV": 0.73, "below_conduction_band_eV": 0.9}], "formation_energy_with_fermi_level_at_valence_band_top_eV": {"+1": 0.4, "-1": 1.87}, "formation_energy_with_fermi_level_in_mid_gap_eV": 1.05, "growth_for_these_energies": {"favours_the_defect": "most", "chemical_potentials_from_elements_at_0_K_eV": {"I": -1.06, "Se": -0.14}, "in_equilibrium_with": ["the phases into which the crystal would decompose, in its place", "I₂ gas at 1000 K and 1 bar", "solid BaSe from the Materials Project", "solid BaSe₃ from the Materials Project"]}}, "structure": {"cell": {"a": 9.775, "b": 4.915, "c": 9.314, "beta": 117.87}, "sites": [["Ba", "4e", 0, 0.1279, 0.25], ["Se", "8f", 0.1567, 0.3711, 0.0271]], "relaxed_in": "r²SCAN+rVV10", "starting_structure": "a measured one from the Crystallography Open Database"}, "ground_state": {"method": "r²SCAN+rVV10", "program": "our DFT code", "energy_above_hull_meV_per_atom": 11, "magnetic_order": "none"}, "notes_on_the_results": {"notes": ["Aligned by the mean electrostatic potential, HSE06's valence-band top lies 0.34 eV below r²SCAN+rVV10's, and its conduction-band bottom 0.30 eV above r²SCAN+rVV10's, whose gap is 1.00 eV with the supercell's settings. Unless it is said below, a deep level stays put while those edges move, so its depth changes by that edge's shift.", "The level (+1/−1) takes more than one electron at once (negative U), and there the charge 0 lies 0.50 eV higher with its hole self-trapped (and its self-interaction taken out).", "At a charge of +1, it has 2 Se at 3.39 to 3.44 Å and 4 Ba at 3.40 to 3.56 Å, where Se had 2 Se at 2.42 to 3.13 Å and 4 Ba at 3.26 to 3.37 Å, and lies 0.4 Å off the site, and one Se atom has moved 1.4 Å away from the defect's site. At a charge of −1, it has 2 Se at 3.12 to 3.15 Å and 4 Ba at 3.39 to 3.45 Å, where Se had 2 Se at 2.42 to 3.13 Å and 4 Ba at 3.26 to 3.37 Å.", "These energies put the crystal 11 meV per atom above its competing phases of other formulas, which is within the functional's error, so it is taken as level with them, which narrows the chemical potentials' range or fixes them.", "The following capture's numbers are only for information, and aren't settled, since one of its two states is never stable. At a charge of 0 the defect can capture an electron from the conduction-band bottom, which frees 1.40 eV. The atoms then move, by 4.8 amu^½ Å in mass-weighted distance, and give 0.47 eV to phonons, so the emission peaks at 0.93 eV. Of that relaxation, 0.12 eV is the correction for the cell's size, mostly for the ions' polarisation beyond it. The motion and its forces are only those within the cell. By the forces that set off that motion, the phonons' mean energy is 17 meV, and so the Huang–Rhys factor is 28. That makes the band 0.21 eV wide at half its height in the cold, and 0.37 eV at 300 K. The two states' parabolas cross 0.46 eV up, which is the classical barrier to capture without light. Any error in HSE06's gap passes into these energies. This capture is at the level (0/−1), 0.24 eV above the valence-band top and 1.40 eV below the conduction-band bottom. That isn't among the levels above, since the state at a charge of 0 misses being stable by 0.50 eV where it comes nearest. In that state the hole traps itself. 31% of its orbital is on one Se, with 44% in all on three more Se, up to 5.2 Å away. The first Se's bond to Se, of 2.45 Å, shortens by 0.11 Å, and its 4 bonds to Ba, of 3.27 to 3.42 Å, lengthen by between 0.08 and 0.20 Å.", "At a charge of −1 at least one starting structure didn't settle, or rearranged the whole cell, and is left out. Not every starting structure settled in the search for a distortion that traps a hole at a charge of −1, so a lower state at a charge of 0 may have been missed.", "These further numbers aren't settled. At a charge of 0 the search for a trapped hole found one that is bound by 0.34 eV, but its level reached the gap's other edge, where this method can't follow it. The distortion that traps the hole costs 0.47 eV, so that its light would peak at 0.83 eV.", "With the Fermi level at the valence-band top, the formation energy is 1.63 eV at a charge of 0. By these runs that charge is never stable.", "The remaining notes are on the crystal's structure and ground state.", "At its size, the gap in r²SCAN+rVV10 is typically 20 to 40% too narrow, by our tests, and can be under half the real one."]}, "run_times": {"this_property": ["Our DFT code, r²SCAN single point, 2 runs (6 atoms): 7 s (60 k-points) and 14 s (240 k-points) on 4 vCPUs (AMD EPYC).", "Our DFT code, r²SCAN single point with band energies, 5 runs (6 atoms): from 6 s (60 k-points, bands at 15 k-points) to 15 s (60 k-points, bands at 103 k-points) on 4 vCPUs (AMD EPYC), summing to 53 s.", "Our DFT code, HSE06 single point with band energies (6 atoms, 81 k-points, bands at 7 k-points): 2.0 min on 16 vCPUs (AMD EPYC).", "Our DFT code, r²SCAN DFPT Γ-point phonons, permittivity and Born charges with their ground state (6 atoms, 120 k-points, 800-point k-mesh for the density and further k-points of its own for the field's response): 2.3 min on 16 vCPUs (AMD EPYC).", "pydefect, finite-size charge corrections, 19 runs: 2 to 5 s each on 4 vCPUs, summing to 53 s.", "Its runs, timed or not, include those on the perfect crystal, and any on an element, but not those behind its hull of competing phases."]}}